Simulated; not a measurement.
{"series": "AlN with 4 Lu on cation sites, in a cell of 48 formula units, as a film", "what_changes": "the strain", "about": "These values are gathered from the members' own records, and the series may have further members that aren't given here. A pair of members is compared in the methods that have both. The methods disagree on it if two put it in opposite orders, each by more than any stated margin, and it's otherwise too close to tell if one is within that margin. Signs are counted likewise. A percentage is null where the mean size is within the margin. Agreement between methods doesn't show that they're right.", "quantities": [{"quantity": "the wurtzite phase's gap, in eV", "methods_and_checks": ["DFT, from structures that the learned potential PET-MAD proposed. Each semilocal functional has its own relaxations, and any other method is a single point on those of r²SCAN+rVV10. A film is a bulk cell, strained from its own composition's stress-free wurtzite phase. The gap counts a defect's level. The nearest checks against measurements follow. The HSE06 gap, against AlScN, AlBN, AlYN and ZnMgO films: 12% off on 13 values (mark 10%); the changes are 39% off; 7 of 8 go the right way. This missed our marks."], "members": [{"member": "-3%", "r²SCAN+rVV10": 4.66, "r²SCAN": 4.67, "PBEsol": 3.94, "LDA": 4.2, "HSE06": 5.44}, {"member": "-2%", "r²SCAN+rVV10": 4.58, "r²SCAN": 4.6, "PBEsol": 3.87, "LDA": 4.13, "HSE06": 5.36}, {"member": "-1%", "r²SCAN+rVV10": 4.5, "r²SCAN": 4.51, "PBEsol": 3.79, "LDA": 4.05, "HSE06": 5.27}, {"member": "0%", "r²SCAN+rVV10": 4.41, "r²SCAN": 4.42, "PBEsol": 3.71, "LDA": 3.97, "HSE06": 5.18}, {"member": "1%", "r²SCAN+rVV10": 4.32, "r²SCAN": 4.33, "PBEsol": 3.62, "LDA": 3.88, "HSE06": 5.07}, {"member": "2%", "r²SCAN+rVV10": 4.13, "r²SCAN": 4.14, "PBEsol": 3.42, "LDA": 3.69, "HSE06": 4.86}, {"member": "3%", "r²SCAN+rVV10": 3.92, "r²SCAN": 3.94, "PBEsol": 3.22, "LDA": 3.49, "HSE06": 4.65}], "agreement": {"margin": 0.03, "all methods": {"on_each_member's_sign": {"agree": 7, "disagree": 0}, "on_each_pair's_order": {"agree": 21, "disagree": 0}}, "r²SCAN against r²SCAN+rVV10": {"on_each_member's_sign": {"agree": 7, "disagree": 0}, "on_each_pair's_order": {"agree": 21, "disagree": 0}, "mean_difference": 0.0129, "mean_absolute_difference_as_percent_of_the_mean_size": 0.3, "mean_absolute_difference_in_changes_between_members_as_percent_of_their_mean_size": 1.5}, "PBEsol against r²SCAN+rVV10": {"on_each_member's_sign": {"agree": 7, "disagree": 0}, "on_each_pair's_order": {"agree": 21, "disagree": 0}, "mean_difference": -0.707, "mean_absolute_difference_as_percent_of_the_mean_size": 16.2, "mean_absolute_difference_in_changes_between_members_as_percent_of_their_mean_size": 2.7}, "LDA against r²SCAN+rVV10": {"on_each_member's_sign": {"agree": 7, "disagree": 0}, "on_each_pair's_order": {"agree": 21, "disagree": 0}, "mean_difference": -0.444, "mean_absolute_difference_as_percent_of_the_mean_size": 10.2, "mean_absolute_difference_in_changes_between_members_as_percent_of_their_mean_size": 3.6}, "HSE06 against r²SCAN+rVV10": {"on_each_member's_sign": {"agree": 7, "disagree": 0}, "on_each_pair's_order": {"agree": 21, "disagree": 0}, "mean_difference": 0.759, "mean_absolute_difference_as_percent_of_the_mean_size": 17.4, "mean_absolute_difference_in_changes_between_members_as_percent_of_their_mean_size": 8.2}}}, {"quantity": "the barrier to uniform reversal by the layered hexagonal structure, in meV per formula unit", "methods_and_checks": ["DFT, from structures that the learned potential PET-MAD proposed. Each semilocal functional has its own relaxations, and any other method is a single point on those of r²SCAN+rVV10. A film is a bulk cell, strained from its own composition's stress-free wurtzite phase. A barrier is its top over the starting state, so it leaves out the larger climb from any lower structure on the way. Barriers have no measured values. The nearest checks against measurements follow, for r²SCAN+rVV10. The steepest slope of a uniform reversal's energy against its polarisation, in stress-free cells, against alloy films' coercive fields: 4.0 times as large on 9 values (mark 50%). This missed our marks. In clamped AlScN it's 6 times. Films switch by nuclei and moving walls. That slope's relative changes, against those of coercive fields: the changes are 39% off; 12 of 14 go the right way. This met our marks."], "members": [{"member": "-3%", "r²SCAN+rVV10": 661.7, "r²SCAN": 659.3, "PBEsol": 618.7, "LDA": 638.6, "HSE06": 657.7}, {"member": "-2%", "r²SCAN+rVV10": 568.0, "r²SCAN": 569.1, "PBEsol": 525.4, "LDA": 540.4, "HSE06": 566.1}, {"member": "-1%", "r²SCAN+rVV10": 481.6, "r²SCAN": 485.0, "PBEsol": 440.1, "LDA": 450.8, "HSE06": 481.3}, {"member": "0%", "r²SCAN+rVV10": 402.0, "r²SCAN": 407.2, "PBEsol": 362.0, "LDA": 368.9, "HSE06": 403.1}, {"member": "1%", "r²SCAN+rVV10": 328.3, "r²SCAN": 335.0, "PBEsol": 290.3, "LDA": 293.9, "HSE06": 330.7}, {"member": "2%", "r²SCAN+rVV10": 259.7, "r²SCAN": 267.5, "PBEsol": 224.1, "LDA": 224.8, "HSE06": 263.3}, {"member": "3%", "r²SCAN+rVV10": 195.5, "r²SCAN": 204.1, "PBEsol": 162.6, "LDA": 160.9, "HSE06": 200.2}], "agreement": {"margin": 2.0, "all methods": {"on_each_member's_sign": {"agree": 7, "disagree": 0}, "on_each_pair's_order": {"agree": 21, "disagree": 0}}, "r²SCAN against r²SCAN+rVV10": {"on_each_member's_sign": {"agree": 7, "disagree": 0}, "on_each_pair's_order": {"agree": 21, "disagree": 0}, "mean_difference": 4.34, "mean_absolute_difference_as_percent_of_the_mean_size": 1.2, "mean_absolute_difference_in_changes_between_members_as_percent_of_their_mean_size": 2.3}, "PBEsol against r²SCAN+rVV10": {"on_each_member's_sign": {"agree": 7, "disagree": 0}, "on_each_pair's_order": {"agree": 21, "disagree": 0}, "mean_difference": -39.1, "mean_absolute_difference_as_percent_of_the_mean_size": 9.4, "mean_absolute_difference_in_changes_between_members_as_percent_of_their_mean_size": 2.2}, "LDA against r²SCAN+rVV10": {"on_each_member's_sign": {"agree": 7, "disagree": 0}, "on_each_pair's_order": {"agree": 21, "disagree": 0}, "mean_difference": -31.2, "mean_absolute_difference_as_percent_of_the_mean_size": 7.5, "mean_absolute_difference_in_changes_between_members_as_percent_of_their_mean_size": 2.4}, "HSE06 against r²SCAN+rVV10": {"on_each_member's_sign": {"agree": 7, "disagree": 0}, "on_each_pair's_order": {"agree": 21, "disagree": 0}, "mean_difference": 0.8, "mean_absolute_difference_as_percent_of_the_mean_size": 0.6, "mean_absolute_difference_in_changes_between_members_as_percent_of_their_mean_size": 1.8}}}, {"quantity": "the barrier on the lowest free path found, in meV per formula unit", "methods_and_checks": ["DFT, from structures that the learned potential PET-MAD proposed. Each semilocal functional has its own relaxations, and any other method is a single point on those of r²SCAN+rVV10. A film is a bulk cell, strained from its own composition's stress-free wurtzite phase. A barrier is its top over the starting state, so it leaves out the larger climb from any lower structure on the way. On a free path the rows of atoms needn't reverse in step, so its barrier depends on the cell's size. The main method is r²SCAN+rVV10. The other methods have only the saddle that is highest in the main one. Barriers have no measured values. The nearest checks against measurements follow, for r²SCAN+rVV10. The steepest slope of a uniform reversal's energy against its polarisation, in stress-free cells, against alloy films' coercive fields: 4.0 times as large on 9 values (mark 50%). This missed our marks. In clamped AlScN it's 6 times. Films switch by nuclei and moving walls. That slope's relative changes, against those of coercive fields: the changes are 39% off; 12 of 14 go the right way. This met our marks."], "members": [{"member": "-3%", "r²SCAN+rVV10": 83.4, "r²SCAN": 78.1, "PBEsol": 83.0, "LDA": 87.3, "HSE06": 77.2}, {"member": "-2%", "r²SCAN+rVV10": 83.3, "r²SCAN": 78.3, "PBEsol": 82.5, "LDA": 86.6, "HSE06": 77.6}, {"member": "-1%", "r²SCAN+rVV10": 80.8, "r²SCAN": 76.3, "PBEsol": 79.7, "LDA": 83.6, "HSE06": 76.0}, {"member": "0%", "r²SCAN+rVV10": 78.4, "r²SCAN": 75.0, "PBEsol": 76.6, "LDA": 79.9, "HSE06": 74.3}, {"member": "1%", "r²SCAN+rVV10": 77.0, "r²SCAN": 73.6, "PBEsol": 75.1, "LDA": 78.3, "HSE06": 73.5}, {"member": "2%", "r²SCAN+rVV10": 71.3, "r²SCAN": 68.5, "PBEsol": 69.0, "LDA": 71.6, "HSE06": 68.0}, {"member": "3%", "r²SCAN+rVV10": 66.2, "r²SCAN": 63.9, "PBEsol": 63.5, "LDA": 65.8, "HSE06": 63.4}], "agreement": {"margin": 2.0, "all methods": {"on_each_member's_sign": {"agree": 7, "disagree": 0}, "on_each_pair's_order": {"agree": 16, "disagree": 0, "too_close_to_tell": 5}}, "r²SCAN against r²SCAN+rVV10": {"on_each_member's_sign": {"agree": 7, "disagree": 0}, "on_each_pair's_order": {"agree": 16, "disagree": 0, "too_close_to_tell": 5}, "mean_difference": -3.81, "mean_absolute_difference_as_percent_of_the_mean_size": 4.9, "mean_absolute_difference_in_changes_between_members_as_percent_of_their_mean_size": 18.3}, "PBEsol against r²SCAN+rVV10": {"on_each_member's_sign": {"agree": 7, "disagree": 0}, "on_each_pair's_order": {"agree": 19, "disagree": 0, "too_close_to_tell": 2}, "mean_difference": -1.57, "mean_absolute_difference_as_percent_of_the_mean_size": 2.0, "mean_absolute_difference_in_changes_between_members_as_percent_of_their_mean_size": 13.5}, "LDA against r²SCAN+rVV10": {"on_each_member's_sign": {"agree": 7, "disagree": 0}, "on_each_pair's_order": {"agree": 19, "disagree": 0, "too_close_to_tell": 2}, "mean_difference": 1.81, "mean_absolute_difference_as_percent_of_the_mean_size": 2.5, "mean_absolute_difference_in_changes_between_members_as_percent_of_their_mean_size": 25.7}, "HSE06 against r²SCAN+rVV10": {"on_each_member's_sign": {"agree": 7, "disagree": 0}, "on_each_pair's_order": {"agree": 16, "disagree": 0, "too_close_to_tell": 5}, "mean_difference": -4.34, "mean_absolute_difference_as_percent_of_the_mean_size": 5.6, "mean_absolute_difference_in_changes_between_members_as_percent_of_their_mean_size": 20.5}}}, {"quantity": "the polarisation that reverses by the layered hexagonal structure, in μC/cm²", "methods_and_checks": ["DFT, from structures that the learned potential PET-MAD proposed. Each semilocal functional has its own relaxations, and any other method is a single point on those of r²SCAN+rVV10. A film is a bulk cell, strained from its own composition's stress-free wurtzite phase. The nearest checks against measurements follow, for r²SCAN+rVV10. The polarisation, against the remanent one of AlScN, AlBN, AlYN, AlGdN, GaScN and ZnMgO films: 7% off on 15 values (mark 10%); the changes are 37% off; 6 of 6 go the right way. This met our marks."], "members": [{"member": "-3%", "r²SCAN+rVV10": 143.6, "r²SCAN": 143.1, "PBEsol": 142.8, "LDA": 145.3}, {"member": "-2%", "r²SCAN+rVV10": 138.4, "r²SCAN": 138.0, "PBEsol": 137.6, "LDA": 139.9}, {"member": "-1%", "r²SCAN+rVV10": 133.2, "r²SCAN": 133.0, "PBEsol": 132.3, "LDA": 134.5}, {"member": "0%", "r²SCAN+rVV10": 128.2, "r²SCAN": 128.0, "PBEsol": 127.1, "LDA": 129.1}, {"member": "1%", "r²SCAN+rVV10": 123.1, "r²SCAN": 123.0, "PBEsol": 121.8, "LDA": 123.6}, {"member": "2%", "r²SCAN+rVV10": 118.0, "r²SCAN": 118.1, "PBEsol": 116.4, "LDA": 118.1}, {"member": "3%", "r²SCAN+rVV10": 112.9, "r²SCAN": 113.1, "PBEsol": 110.9, "LDA": 112.4}], "agreement": {"margin": 0.3, "all methods": {"on_each_member's_sign": {"agree": 7, "disagree": 0}, "on_each_pair's_order": {"agree": 21, "disagree": 0}}, "r²SCAN against r²SCAN+rVV10": {"on_each_member's_sign": {"agree": 7, "disagree": 0}, "on_each_pair's_order": {"agree": 21, "disagree": 0}, "mean_difference": -0.157, "mean_absolute_difference_as_percent_of_the_mean_size": 0.2, "mean_absolute_difference_in_changes_between_members_as_percent_of_their_mean_size": 2.2}, "PBEsol against r²SCAN+rVV10": {"on_each_member's_sign": {"agree": 7, "disagree": 0}, "on_each_pair's_order": {"agree": 21, "disagree": 0}, "mean_difference": -1.21, "mean_absolute_difference_as_percent_of_the_mean_size": 0.9, "mean_absolute_difference_in_changes_between_members_as_percent_of_their_mean_size": 3.9}, "LDA against r²SCAN+rVV10": {"on_each_member's_sign": {"agree": 7, "disagree": 0}, "on_each_pair's_order": {"agree": 21, "disagree": 0}, "mean_difference": 0.786, "mean_absolute_difference_as_percent_of_the_mean_size": 0.7, "mean_absolute_difference_in_changes_between_members_as_percent_of_their_mean_size": 7.1}}}]}